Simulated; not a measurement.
{"formula": "SiO2", "space_group": "Imma", "property": "spin–orbit splittings at the band edges", "method": {"name": "r²SCAN with spin–orbit coupling", "program": "dft", "known_error": "In our tests on 11 semiconductors with no atom heavier than tellurium, r²SCAN's split-off energies were typically 5% under the measured ones (in Carrier and Wei, arXiv:cond-mat/0403409), while its gaps are usually too narrow, and its spin splittings have had only one test against measurement (Sakano et al., arXiv:1205.3005)."}, "notes": ["The bands, and so the gap, were made self-consistent with spin–orbit coupling, with no atom moved.", "The crystal has an inversion, which with time reversal keeps every level twofold, so no band's spins are split.", "The remaining notes are on the crystal's structure and ground state.", "The gap in r²SCAN is typically 20 to 30% too narrow, by our tests."], "caution": "The crystal's structure or ground state is in some doubt; see the notes after the results.", "structure": {"cell": {"a": 5.249, "b": 13.999, "c": 25.947}, "sites": [["Si", "4e", 0, 0.25, 0.0257], ["Si", "4e", 0, 0.25, 0.5446], ["Si", "8h", 0, 0.0398, 0.0588], ["Si", "8h", 0, 0.0537, 0.6062], ["Si", "8h", 0, 0.1399, 0.716], ["O", "4a", 0, 0, 0], ["O", "4e", 0, 0.25, 0.6963], ["O", "8g", 0.25, 0.6198, 0.25], ["O", "8h", 0, 0.0678, 0.6677], ["O", "8h", 0, 0.155, 0.0605], ["O", "8h", 0, 0.1573, 0.5803], ["O", "8i", 0.2497, 0.25, 0.9903], ["O", "16j", 0.25, 0.0037, 0.0886]], "relaxed_in": "r²SCAN", "starting_structure": "a calculated one from the Materials Project"}, "values": {"r²SCAN_gap_without_the_coupling_eV": 6.19, "r²SCAN_gap_with_the_coupling_eV": 6.19, "valence_top_at": "Γ", "conduction_bottom_at": "Γ", "valence_spin_splitting_meV": 0, "valence_spin_splitting_coefficient_α_eV_Å": 0, "conduction_spin_splitting_meV": 0, "conduction_spin_splitting_coefficient_α_eV_Å": 0}, "measured": ["Measured on SiO2 (phase not stated): band gap 9.0 eV (300 K).", "Measured on SiO2 (phase not stated): band gap 9.0 eV (indirect).", "Measured on SiO2 (α-quartz, P3121): band gap 8.9 eV."], "ground_state": {"method": "r²SCAN", "program": "dft", "energy_above_hull_meV_per_atom": 25, "magnetic_order": "none"}, "notes_on_the_results": {"notes": ["Without the coupling, neither edge is a threefold level that lies clear of the other bands, so no split-off energy is given.", "The remaining notes are on the crystal's structure and ground state.", "The crystal lies 25 meV per atom above another structure of this formula, a measured one (COD 9005017) in space group P3_221."]}, "run_times": {"this_property": ["r²SCAN+SOC single point with band energies (48 atoms, 15 k-points, with a search for the band edges over many further k-points): 40 s on 16 vCPUs (AMD EPYC)."]}}